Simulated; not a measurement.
{"formula": "Ac(SeO4)Cl", "space_group": "C2/m", "property": "effective masses", "method": {"name": "r²SCAN without spin–orbit coupling or phonons, as the bare bands' conductivity masses, averaged over each edge's carriers at 300 K", "program": "The DFT code and BoltzTraP2 26.3.1", "known_error": "In our tests against HSE06 with spin–orbit coupling, r²SCAN's mean masses were 8% off for the electrons of 12 semiconductors and 13% off for the holes of nine, which were mostly too light."}, "notes": ["A carrier's mass is the harmonic mean over directions.", "The distance to the next band is the least at one k-point, among the states within 0.1 eV of the edge.", "Values are capped at 50 mₑ. A heavier mass is only rough, and the interpolation's noise can make it far too light.", "The remaining notes are on the crystal's structure and ground state.", "The gap in r²SCAN is typically 20 to 30% too narrow, by our tests."], "structure": {"cell": {"a": 10.514, "b": 7.601, "c": 7.052, "beta": 103.82}, "sites": [["Ac", "4i", 0.2271, 0, 0.1467], ["Se", "4i", 0.3653, 0, 0.7416], ["Cl", "4i", 0.0294, 0, 0.7661], ["O", "4i", 0.2857, 0, 0.5139], ["O", "4i", 0.4777, 0, 0.237], ["O", "8j", 0.1799, 0.3305, 0.1404]], "relaxed_in": "r²SCAN", "starting_structure": "a calculated one from the Alexandria database"}, "values": {"electron_mass_mₑ": 0.87, "electron_masses_by_direction_mₑ": {"along b": 0.56, "at 22° from the normal to the ab plane": 0.99, "at 8° from [10−1]": 1.5}, "electron_density_of_states_mass_mₑ": 0.86, "effective_density_of_conduction_states_at_300_K_per_cm3": 2e+19, "conduction_bottom_at": "Γ", "distance_to_the_next_conduction_band_eV": 0.66, "hole_mass_mₑ": 2.2, "hole_masses_by_direction_mₑ": {"along c": 0.74, "normal to the bc plane": "over 50", "along b": "over 50"}, "hole_density_of_states_mass_mₑ": 10, "effective_density_of_valence_states_at_300_K_per_cm3": 8.1e+20, "valence_top_at": "Γ", "distance_to_the_next_valence_band_eV": 0.22}, "ground_state": {"method": "r²SCAN", "program": "dft", "energy_above_hull_meV_per_atom": 4, "magnetic_order": "none"}, "notes_on_the_results": {"notes": ["Holes, whose edge lies at Γ: 0.74 mₑ along c, 710 normal to the bc plane and 1500 along b, with a harmonic mean of 2.22. Their density-of-states mass, with all bands and valleys, is 10.2 mₑ. At the edge's own wavevector, the next band lies 0.33 eV lower. Among the states within 0.1 eV of the edge, that vertical distance falls to about 0.22 eV."]}, "run_times": {"this_property": ["r²SCAN single point with band energies, 5 runs (14 atoms, 45 k-points): from 10 s (bands at 57 k-points) to 34 s (bands at 262 k-points) on 16 vCPUs (Intel Xeon), summing to 2.2 min.", "BoltzTraP2, band interpolation and Boltzmann transport (14 atoms, 4 bands, 572 irreducible k-points): 5 s on 4 vCPUs (Intel Xeon).", "Together these used 36 vCPU-minutes."]}}